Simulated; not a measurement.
{"formula": "ZnRu2O6", "space_group": "P4_2/mnm", "property": "magnetocrystalline anisotropy and orbital moments", "method": {"name": "r²SCAN with spin–orbit coupling, in the projected form, by second variation, without the spins' canting", "program": "dft", "known_error": "On insulators with first-row d³ or high-spin d⁵ ions in our tests, it missed the measured anisotropy by up to 0.35 meV per magnetic atom. On eight of those in the DFT code, second variation missed by up to 0.13 meV, which was half of that crystal's measured value, and gave the wrong sign for one with a tiny anisotropy. r²SCAN has no unique form for spins that can tilt. On 60 random magnets with small cells, in the DFT code but with older PAW data and coarser k-meshes, the spin–orbit part in its multicollinear form, which we trust less, differed from the projected form's by a median of 21%, and had the other sign for 6."}, "notes": ["With 4d and 5d ions we have set three insulators against measurements, whose sizes are uncertain by a factor of two or three. For SrRu₂O₆ and NaOsO₃ r²SCAN gave the measured easy axis, but a smaller size, by up to about five times, or fifteen with canting left out. For (NH₄)₂ReF₆, with rubidium standing in for its ammonium, it gave about twice the size that a powder's susceptibility suggests, and the other sign.", "The anisotropy is for 0 K, and includes the dipolar energy. We haven't tested the orbital moments against measurements.", "An element's sites are numbered as they come in the structure.", "The remaining notes are on the crystal's structure and ground state.", "r²SCAN can choose the wrong magnetic order, or give one to a crystal that really has none."], "caution": "The crystal's structure or ground state is in some doubt; see the notes after the results.", "values": {"anisotropy_constant_MJ_per_m3": -2.6, "anisotropy_energy_meV_per_magnetic_atom": -0.77, "easy_plane_at_right_angles_to": "c", "direction_is_clear_of_the_known_error": true, "orbital_moments_μB": {"spins along c": {"Ru": -0.012, "O2": -0.003}, "spins along a": {"Ru": -0.009, "O2": 0.002}}}, "structure": {"cell": {"a": 4.592, "c": 9.074}, "sites": [["Zn", "2a", 0, 0, 0], ["Ru", "4e", 0, 0, 0.3296], ["O", "4f", 0.3165, 0.3165, 0], ["O", "8j", 0.2983, 0.2983, 0.3247]], "relaxed_in": "r²SCAN", "starting_structure": "a guess, made by putting other elements into another crystal's structure, and relaxing or resizing it with learned potentials"}, "ground_state": {"method": "r²SCAN", "program": "dft", "energy_above_hull_meV_per_atom": 0, "magnetic_order": "antiferromagnetic"}, "notes_on_the_results": {"notes": ["In the calculated order, spins are opposed in all of the Ru–Ru pairs at 3.09 Å and in all at 3.55 Å. The real crystal's pattern can be another.", "Spin–orbit coupling is added to the collinear state by second variation. In r²SCAN the spin moments within atomic spheres are Ru ±1.26, O2 ±0.07 μB. Without spin–orbit coupling, and on a rough k-mesh, the gap is about 0.3 eV.", "The spins lie in the plane at right angles to c. Along c they cost 0.77 meV per magnetic atom more, so K = −2.60 MJ/m³, to within about 0.07 from the k-points and their smearing.", "In meV per magnetic atom, the energy along a less that along c is made of −0.78 from spin–orbit coupling in second variation and +0.00 from the dipolar fields between the atoms (without a sample's shape). Half the change in each element's spin–orbit energy is Zn +0.00, Ru −0.76, O −0.02. That splits what two elements cause together equally between them, and would add up to the first part if second order were exact.", "Orbital moments are means over a site's atoms, projected on orthogonalised (Löwdin) atomic orbitals, in second variation, and positive where parallel to the atom's spin.", "The dipolar part is summed over the spin density of the run without spin–orbit coupling. It leaves out each atom's field on itself, taking an atom to be all the points that lie nearest to it.", "In its projected form, r²SCAN sees the spin density only along the direction that is being tested, so a tilt of the spins away from that direction has no exchange field. Symmetry lets the spins cant when they lie along some of these directions. The projected form leaves out the energy of that canting, which can exceed the whole anisotropy, and reverse its sign. Second variation in the multicollinear form, which includes canting but can also give an ion a false anisotropy, above all one of spin ½, would make the whole energy along a less that along c −1.19 meV per magnetic atom, in place of −0.77.", "The finest k-mesh has 576 points, with a smearing of 0.05 eV. The directions are compared by their free energies at that smearing. The PAW data and the cutoff, of 594 eV, are the defaults of the DFT code.", "The remaining notes are on the crystal's structure and ground state.", "Without a U, the gap in r²SCAN of a compound with moments on an open d shell can be several times too narrow.", "The ground state leaves out spin–orbit coupling, which is strong on Ru, and can change or remove the moments, and with them the order and any gap."]}, "run_times": {"this_property": ["r²SCAN single point (18 atoms, 72 k-points, spin-polarised): 16 s on 4 vCPUs (Intel Xeon).", "NumPy and SciPy, dipolar sum over the spin density: 10 s on 4 vCPUs (Intel Xeon).", "r²SCAN single point with force-theorem magnetic anisotropy, continued from the converged state, 2 runs (18 atoms, 72 k-points, 576-point k-mesh for the non-self-consistent bands, spin-polarised): 2.3 to 3.0 min each on 4 vCPUs (Intel Xeon).", "Together these used 23 vCPU-minutes."]}}